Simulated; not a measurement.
{"material": "Au(111) on Li₂O(110) (antifluorite structure)", "family": "metal films on oxides and halides", "design": {"metal": "Au(111)", "substrate": "Li2O(110)"}, "interface": "Au(111) on Li₂O(110) (antifluorite structure)", "metal_structure": "fcc", "model": "A clean film on a clean face, at 0 K. It is strained to a common cell with at least six of its atoms to a layer, and never to a smaller one or a multiple of that, even where the two lattices match, so it usually meets the face at many different sites. The work of adhesion is the work to part them, or twice the metal's surface energy if that is less. The contact angle follows from it by the Young–Dupré equation.", "method": "r²SCAN+rVV10 with PAW at 450 eV, in the DFT code. The learned potential PET-MAD searched for the face's reconstruction and the film's placing, and DFT relaxed the lowest that it found, with the ceramic's lower half held and the film's outer layers rigid. There is no dipole correction. Each material's crystal and surface energy, and an insulator's band edges, were calculated once beforehand, and aren't among this design's timed runs.", "check_against_measurements": {"summary": "The work of adhesion was compared with published wetting, mostly read at second hand (Harding 1970, Ogino 1973, Li 1992, Gladkikh 2015, and others). Nearly all is of liquid drops, whose works were divided by 0.78, the median ratio of the liquids' measured tensions to the calculated surface energies. On 46 pairs, changes were 0.73 J/m² off, against 0.84 for predicting none, but changes of substrate alone were no better than predicting none, and Fe, Co and Ni on silica came out about 1 J/m² too low. So the least change is supported only for a change of metal. A single contact angle, fitted to all pairs, does better, at 0.60. Pairs that reacted in the laboratory were left out, though some are allowed here, such as Ti on MgO. The angle was not scored, and the height and the barrier are unchecked. Three pairs that were found later, on Y₂O₃ and BaTiO₃, were missed by 0.4 to 0.6 J/m², and leave those figures nearly as they are. Only 16 of the listed crystals were compared, so the rest are unchecked, as are films of Sb, Bi and compounds.", "properties": {"work of adhesion": {"bar": "missed, with an error in a change of 0.73 J/m² where at most 0.45 was allowed, and 73% of signs right where 80% were needed", "least_change_taken_as_resolved": "0.8 J/m²"}}, "failed": {"a work of adhesion's change between two substrates": "an error in a change of 0.68 J/m², against a bar of 0.45 and 0.60 for predicting no change"}}, "work_of_adhesion_J_per_m2": 1.0, "work_to_part_J_per_m2": 1.0, "work_to_part_before_sides_relax_J_per_m2": 1.11, "work_to_part_by_PET_MAD_J_per_m2": 0.55, "given_back_as_sides_relax_J_per_m2": {"film": 0.06, "ceramic": 0.05}, "contact_angle_degrees": 101, "metal_surface_energy_J_per_m2": 1.22, "ceramic_surface_energy_mean_of_both_faces_J_per_m2": 1.21, "first_layer_above_highest_ceramic_atom_angstrom": 2.37, "first_layer_to_nearest_ceramic_atom": {"Au–Li": {"least_angstrom": 2.66, "mean_angstrom": 2.76, "film_atoms": 10, "film_atoms_near_the_least": 10, "near_means_within_angstrom": 0.35}, "Au–O": {"least_angstrom": 2.39, "mean_angstrom": 3.01, "film_atoms": 10, "film_atoms_near_the_least": 4, "near_means_within_angstrom": 0.35}}, "in_the_top_angstrom_of_a_cell_of_the_bare_face": "2 Li and 1 O", "area_angstrom2": 73.6, "film_principal_strains": [0.053, -0.0402], "angle_as_laid_between_film_shortest_in_plane_bond_and_face_shortest_repeat_degrees": 8.9, "k_mesh": [5, 2, 1], "electron_barrier_with_HSE06_edges_eV": 4.18, "ceramic_HSE06_gap_on_its_mesh_eV": 6.67, "barrier_range_over_the_middle_atoms_eV": 0.27, "barrier_definition": "The bulk's HSE06 conduction edge, lined up on the electrostatic potential at the slab's middle atoms, less the slab's r²SCAN+rVV10 Fermi level. The range is the span of those atoms' line-ups. That span is between single sites of a thin, relaxed slab, and isn't the mean's error. In 173 test designs the innermost atoms alone moved the mean by at most about 0.25 eV.", "bulk_HSE06_and_r2SCAN_edges_seconds_on_16_CPUs": 6, "structure_relaxed_by_PET_MAD": {"cell_angstrom": [[3.226, 4.562, 0.0], [-9.677, 9.124, 0.0], [0.0, 0.0, 28.685]], "elements": ["Li", "Li", "Li", "Li", "Li", "Li", "Li", "Li", "Li", "Li", "O", "O", "O", "O", "O", "Li", "Li", "Li", "Li", "Li", "O", "O", "O", "O", "O", "Li", "Li", "Li", "Li", "Li", "Li", "Li", "Li", "Li", "Li", "Li", "Li", "Li", "Li", "Li", "O", "O", "O", "O", "O", "Li", "Li", "Li", "Li", "Li", "Li", "Li", "Li", "Li", "Li", "O", "O", "O", "O", "O", "Li", "Li", "Li", "Li", "Li", "Li", "Li", "Li", "Li", "Li", "O", "O", "O", "O", "O", "Li", "Li", "Li", "Li", "Li", "O", "O", "O", "O", "O", "Li", "Li", "Li", "Li", "Li", "Au", "Au", "Au", "Au", "Au", "Au", "Au", "Au", "Au", "Au", "Au", "Au", "Au", "Au", "Au", "Au", "Au", "Au", "Au", "Au", "Au", "Au", "Au", "Au", "Au", "Au", "Au", "Au", "Au", "Au", "Au", "Au", "Au", "Au", "Au", "Au", "Au", "Au", "Au", "Au"], "positions_angstrom": [[-4.838, 10.15, 5.5], [-1.612, 5.588, 5.5], [-4.838, 5.588, 5.5], [-8.064, 10.15, 5.5], [1.613, 5.588, 5.5], [-8.065, 8.092, 5.501], [-1.613, 8.092, 5.501], [-4.839, 8.092, 5.501], [1.613, 3.53, 5.501], [-1.613, 3.53, 5.501], [-6.45, 9.121, 5.582], [-3.225, 4.559, 5.582], [-3.225, 9.121, 5.582], [-6.45, 13.683, 5.582], [0.001, 4.559, 5.582], [-6.452, 12.541, 7.095], [-3.227, 7.979, 7.095], [-6.452, 7.979, 7.095], [-0.001, 3.417, 7.095], [-3.227, 3.417, 7.095], [-4.839, 11.403, 7.055], [-1.613, 6.841, 7.055], [-4.839, 6.841, 7.055], [-8.064, 11.403, 7.055], [-1.613, 2.279, 7.055], [-6.451, 10.264, 7.096], [-3.225, 5.702, 7.096], [-3.225, 10.264, 7.096], [0.0, 1.14, 7.096], [0.0, 5.702, 7.096], [-4.839, 10.264, 8.714], [-1.613, 5.702, 8.714], [-4.839, 5.702, 8.714], [-8.064, 10.264, 8.714], [1.613, 5.702, 8.714], [-8.064, 7.983, 8.714], [-1.613, 7.983, 8.714], [-4.839, 7.983, 8.714], [1.613, 3.421, 8.714], [-1.613, 3.421, 8.714], [-6.452, 9.124, 8.714], [-3.226, 4.562, 8.714], [-3.226, 9.124, 8.714], [0.0, 0.0, 8.714], [-0.0, 4.562, 8.714], [-6.455, 12.539, 10.326], [-3.222, 7.982, 10.319], [-6.457, 7.976, 10.319], [0.004, 3.42, 10.328], [-3.216, 3.424, 10.324], [-6.458, 10.261, 10.324], [-3.22, 5.709, 10.321], [-3.227, 10.264, 10.32], [-0.004, 1.14, 10.328], [0.003, 5.708, 10.328], [-4.843, 11.4, 10.314], [-1.604, 6.845, 10.316], [-4.836, 6.842, 10.303], [1.611, 2.277, 10.327], [-1.607, 2.281, 10.328], [-4.849, 10.232, 11.919], [-1.607, 5.703, 11.935], [-4.834, 5.695, 11.913], [-8.073, 10.23, 11.937], [1.612, 5.687, 11.946], [-8.071, 7.977, 11.93], [-1.597, 8.012, 11.919], [-4.841, 7.988, 11.908], [1.616, 3.427, 11.945], [-1.6, 3.447, 11.939], [-6.461, 9.107, 11.972], [-3.209, 4.574, 11.976], [-3.222, 9.122, 11.959], [-9.681, 9.111, 11.993], [0.009, 4.566, 11.995], [-6.434, 12.438, 13.592], [-3.218, 7.926, 13.528], [-6.428, 7.875, 13.549], [0.016, 3.364, 13.6], [-3.209, 3.399, 13.576], [-4.85, 11.362, 13.44], [-1.595, 6.88, 13.444], [-4.836, 6.843, 13.412], [1.609, 2.251, 13.471], [-1.601, 2.294, 13.474], [-6.462, 10.278, 13.57], [-3.249, 5.806, 13.563], [-3.232, 10.319, 13.536], [-0.011, 1.181, 13.594], [-0.017, 5.795, 13.591], [-0.911, 12.621, 16.067], [-2.297, 10.198, 16.076], [-5.148, 10.846, 15.964], [-3.688, 13.201, 16.084], [-6.575, 13.525, 16.069], [-9.552, 13.797, 16.067], [-4.931, 15.809, 15.915], [-7.978, 16.083, 15.907], [-1.317, 7.387, 15.951], [0.478, 9.566, 16.083], [0.499, 11.439, 18.412], [-1.114, 9.144, 18.459], [-4.017, 9.712, 18.427], [-2.373, 11.961, 18.454], [-5.238, 12.468, 18.446], [-8.155, 12.887, 18.444], [-3.671, 14.802, 18.418], [-6.574, 15.208, 18.39], [-9.49, 15.586, 18.38], [-7.859, 17.838, 18.47], [-1.36, 5.888, 20.818], [0.253, 8.168, 20.818], [-2.65, 8.625, 20.818], [-1.037, 10.906, 20.818], [-3.941, 11.362, 20.818], [-6.844, 11.818, 20.818], [-2.328, 13.643, 20.818], [-5.231, 14.099, 20.818], [-8.134, 14.555, 20.818], [-6.521, 16.836, 20.818], [-0.93, 12.578, 23.186], [-2.543, 10.297, 23.186], [-5.446, 10.754, 23.186], [-3.833, 13.034, 23.186], [-6.736, 13.491, 23.186], [-9.639, 13.947, 23.186], [-5.123, 15.772, 23.186], [-8.026, 16.228, 23.186], [-1.252, 7.56, 23.186], [0.36, 9.841, 23.186]]}, "structure_relaxed_by_DFT": {"cell_angstrom": [[3.226, 4.562, 0.0], [-9.677, 9.124, 0.0], [0.0, 0.0, 28.685]], "elements": ["Li", "Li", "Li", "Li", "Li", "Li", "Li", "Li", "Li", "Li", "O", "O", "O", "O", "O", "Li", "Li", "Li", "Li", "Li", "O", "O", "O", "O", "O", "Li", "Li", "Li", "Li", "Li", "Li", "Li", "Li", "Li", "Li", "Li", "Li", "Li", "Li", "Li", "O", "O", "O", "O", "O", "Li", "Li", "Li", "Li", "Li", "Li", "Li", "Li", "Li", "Li", "O", "O", "O", "O", "O", "Li", "Li", "Li", "Li", "Li", "Li", "Li", "Li", "Li", "Li", "O", "O", "O", "O", "O", "Li", "Li", "Li", "Li", "Li", "O", "O", "O", "O", "O", "Li", "Li", "Li", "Li", "Li", "Au", "Au", "Au", "Au", "Au", "Au", "Au", "Au", "Au", "Au", "Au", "Au", "Au", "Au", "Au", "Au", "Au", "Au", "Au", "Au", "Au", "Au", "Au", "Au", "Au", "Au", "Au", "Au", "Au", "Au", "Au", "Au", "Au", "Au", "Au", "Au", "Au", "Au", "Au", "Au"], "positions_angstrom": [[-4.838, 10.15, 5.5], [-1.612, 5.588, 5.5], [-4.838, 5.588, 5.5], [-8.064, 10.15, 5.5], [1.613, 5.588, 5.5], [-8.065, 8.092, 5.501], [-1.613, 8.092, 5.501], [-4.839, 8.092, 5.501], [1.613, 3.53, 5.501], [-1.613, 3.53, 5.501], [-6.45, 9.121, 5.582], [-3.225, 4.559, 5.582], [-3.225, 9.121, 5.582], [-6.45, 13.683, 5.582], [0.001, 4.559, 5.582], [-6.452, 12.541, 7.095], [-3.227, 7.979, 7.095], [-6.452, 7.979, 7.095], [-0.001, 3.417, 7.095], [-3.227, 3.417, 7.095], [-4.839, 11.403, 7.055], [-1.613, 6.841, 7.055], [-4.839, 6.841, 7.055], [-8.064, 11.403, 7.055], [-1.613, 2.279, 7.055], [-6.451, 10.264, 7.096], [-3.225, 5.702, 7.096], [-3.225, 10.264, 7.096], [0.0, 1.14, 7.096], [0.0, 5.702, 7.096], [-4.839, 10.264, 8.714], [-1.613, 5.702, 8.714], [-4.839, 5.702, 8.714], [-8.064, 10.264, 8.714], [1.613, 5.702, 8.714], [-8.064, 7.983, 8.714], [-1.613, 7.983, 8.714], [-4.839, 7.983, 8.714], [1.613, 3.421, 8.714], [-1.613, 3.421, 8.714], [-6.452, 9.124, 8.714], [-3.226, 4.562, 8.714], [-3.226, 9.124, 8.714], [0.0, 0.0, 8.714], [0.0, 4.562, 8.714], [-6.452, 12.538, 10.332], [-3.221, 7.983, 10.326], [-6.458, 7.975, 10.325], [0.006, 3.42, 10.33], [-3.214, 3.425, 10.327], [-6.458, 10.26, 10.326], [-3.216, 5.71, 10.328], [-3.224, 10.264, 10.326], [-0.003, 1.139, 10.33], [0.002, 5.708, 10.334], [-4.844, 11.398, 10.324], [-1.603, 6.848, 10.329], [-4.836, 6.842, 10.311], [1.61, 2.277, 10.331], [-1.607, 2.282, 10.333], [-4.852, 10.229, 11.928], [-1.608, 5.708, 11.956], [-4.822, 5.699, 11.926], [-8.074, 10.23, 11.938], [1.615, 5.687, 11.951], [-8.066, 7.973, 11.948], [-1.586, 8.019, 11.93], [-4.846, 7.988, 11.92], [1.618, 3.427, 11.95], [-1.594, 3.448, 11.94], [-6.464, 9.103, 11.985], [-3.203, 4.58, 11.992], [-3.22, 9.123, 11.969], [-9.68, 9.108, 12.002], [0.009, 4.57, 12.005], [-6.436, 12.438, 13.602], [-3.215, 7.934, 13.523], [-6.425, 7.874, 13.588], [0.021, 3.366, 13.601], [-3.182, 3.41, 13.585], [-4.85, 11.352, 13.459], [-1.586, 6.897, 13.473], [-4.831, 6.846, 13.427], [1.609, 2.252, 13.472], [-1.596, 2.293, 13.473], [-6.475, 10.27, 13.579], [-3.248, 5.809, 13.616], [-3.23, 10.314, 13.541], [-0.005, 1.177, 13.6], [-0.004, 5.793, 13.608], [-0.926, 12.668, 16.025], [-2.246, 10.188, 16.048], [-5.076, 10.91, 15.904], [-3.65, 13.278, 16.071], [-6.532, 13.537, 16.062], [-9.581, 13.748, 16.06], [-4.91, 15.841, 15.883], [-7.994, 16.014, 15.862], [-1.404, 7.293, 15.872], [0.453, 9.435, 16.072], [0.473, 11.407, 18.334], [-1.134, 9.107, 18.404], [-4.026, 9.72, 18.363], [-2.371, 11.956, 18.389], [-5.218, 12.474, 18.392], [-8.142, 12.896, 18.392], [-3.667, 14.828, 18.378], [-6.577, 15.224, 18.339], [-9.509, 15.591, 18.305], [-7.858, 17.831, 18.433], [-1.369, 5.895, 20.713], [0.244, 8.176, 20.713], [-2.659, 8.632, 20.713], [-1.046, 10.913, 20.713], [-3.949, 11.369, 20.713], [-6.852, 11.825, 20.713], [-2.336, 13.65, 20.713], [-5.24, 14.106, 20.713], [-8.143, 14.562, 20.713], [-6.53, 16.843, 20.713], [-0.938, 12.585, 23.081], [-2.551, 10.304, 23.081], [-5.454, 10.761, 23.081], [-3.842, 13.042, 23.081], [-6.745, 13.498, 23.081], [-9.648, 13.954, 23.081], [-5.132, 15.779, 23.081], [-8.035, 16.235, 23.081], [-1.261, 7.567, 23.081], [0.352, 9.848, 23.081]]}, "run_times": ["search of a film's placings with PET-MAD (130 atoms): 92 s on 16 vCPUs (AMD EPYC).", "r²SCAN+rVV10 relaxation of a slab, 5 runs (40 to 130 atoms): 66 to 292 s each on 16 vCPUs (AMD EPYC, Intel Xeon).", "r²SCAN+rVV10 levels of a slab (130 atoms): 63 s on 16 vCPUs (AMD EPYC)."]}